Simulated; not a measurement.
{"formula": "BaTiO3", "space_group": "R3m", "property": "point defect", "of": {"defect": "interstitial O"}, "method": {"name": "HSE06 supercell at one k-point, with the atoms relaxed from where r²SCAN left them after a search in PBEsol, and corrected for its size, with r²SCAN's changes of energy in a larger supercell of 130 atoms", "program": "VASP 6.6.1, with our DFT code for the band gap and the permittivities, and pydefect 0.10.1 for the correction", "known_error": "This sort of defect wasn't checked systematically, but donors' levels deeper than 0.1 eV were 0.3 eV from measured ones on average, and anion vacancies' 0.5 eV; those tests had no larger supercell and no relaxation in the hybrid."}, "notes": ["Charges from +2 to −2 were calculated, in a supercell of 60 atoms whose images lie 9.8 Å apart. There, at one mean-value k-point, away from Γ, VASP relaxed 26 defect structures with PBEsol, and then, with r²SCAN, the best at each charge that the defect held. A relaxation stops, often at its first step in the second functional, once it is predicted to gain under 4 meV more in the first or 8 meV in the second, and that gain is counted. One that runs out of steps may have up to 50 meV left. The size correction (after Kumagai and Oba) uses a static permittivity of 24 to 46 by axis.", "Each charge's spin was chosen in PBEsol, at a k-point that splits degenerate levels, so a higher one may be the true one. Only its likeliest places were calculated, so a lower one may have been missed. Only the nearest neighbours are listed, so longer bonds may be left out.", "In such a compound of Ti, HSE06's gap may be too wide as well as too narrow, and the levels' depths err with it.", "The remaining notes are on the crystal's structure and ground state.", "The gap in r²SCAN is typically 20 to 30% too narrow, by our tests."], "caution": "Some of these results are doubtful; see the notes after them.", "values": {"host_band_gap_eV": 4.2, "stable_charges": [1, 0, -2], "transition_levels": [{"charges": "+1/0", "above_valence_band_eV": 0.91, "below_conduction_band_eV": 3.29}, {"charges": "0/-2", "above_valence_band_eV": 2.93, "below_conduction_band_eV": 1.28}], "capture_of_a_carrier": {"charge_before": 1, "captures": "electron", "zero_phonon_line_eV": 3.29, "relaxation_energy_eV": 1.19, "mean_phonon_energy_meV": 105, "huang_rhys_factor": 11.3, "classical_barrier_to_nonradiative_capture_eV": 0.93, "emission_peak_if_radiative_eV": 2.1, "emission_width_at_300_K_eV": 0.85}}, "structure": {"cell": {"a": 5.68, "c": 6.994}, "sites": [["Ba", "3a", 0, 0, 0], ["Ti", "3a", 0, 0, 0.4865], ["O", "9b", 0.1635, 0.8365, 0.3496]], "relaxed_in": "r²SCAN", "starting_structure": "a measured one from the Crystallography Open Database"}, "ground_state": {"method": "r²SCAN", "program": "our DFT code", "energy_above_hull_meV_per_atom": 0, "magnetic_order": "none"}, "notes_on_the_results": {"notes": ["VASP then relaxed the perfect cell and six of the defect's structures in HSE06, on the same lattice. The perfect cell's atoms moved by up to 0.03 Å, which gained 0.13 eV, and the defect's structures were given the same moves beforehand. The valence-band top is the perfect cell's highest level, moved by r²SCAN's step from its k-point to the true top. The gap of 4.20 eV is HSE06's by our DFT code on r²SCAN's structure, plus the 0.24 eV by which relaxing widened it at the cell's k-point.", "With r²SCAN, VASP also relaxed the states that are stable or nearly so in a larger supercell, of 130 atoms whose images lie 12.7 Å apart, and corrected them likewise. That changed their energies by +0.21 eV at +2, +0.10 eV at +1, +0.10 eV at 0, +0.10 eV at −1 and +0.26 eV at −2. HSE06 wasn't run in that cell, and its energies at those charges are given the same changes. A still larger cell might move a level by up to as much again, either way.", "As the Fermi level rises through the gap, the defect's charge goes from +1 to 0, then −2. (+1/0) lies 0.91 eV above the valence-band top and 3.29 eV below the conduction-band bottom. (0/−2) lies 2.93 eV above the valence-band top and 1.28 eV below the conduction-band bottom. It takes more than one electron at once (negative U), and there the charge −1 lies 0.91 eV higher.", "Counting from the valence-band top, the study from r²SCAN's energies, in HSE06's gap of 3.96 eV on r²SCAN's structure, has (+2/+1) at 0.42 eV; (+1/0) at 0.95 eV; (0/−2) at 2.76 eV. Not all of that study's levels are settled.", "At a charge of −2, it has 2 Ti at 1.91 Å, 1 O at 2.14 Å and 2 Ba at 2.46 Å, and one O atom has moved 1.0 Å away from it. At a charge of 0, it has 1 O at 1.42 Å, and one O atom has moved 0.7 Å away from it. At a charge of +1, with one unpaired electron and 79% of the atoms' spin on two O, it has 1 O at 1.30 Å.", "At a charge of +2 it can rearrange, but the best such structure that was found misses being stable by 0.29 eV where it comes nearest: it has 1 O at 1.30 Å.", "The defect's own relaxation in HSE06 gained 0.21 eV at +2, 0.16 eV at +1, 0.11 eV at 0, 0.12 eV at −1 and 0.13 eV at −2.", "At a charge of +1 the defect can capture an electron from the conduction-band bottom, which frees 3.29 eV. The atoms then move, by 2.2 amu^½ Å in mass-weighted distance, and give 1.19 eV to phonons, so the emission peaks at 2.10 eV. Of that relaxation, 0.35 eV is the correction for the cell's size, mostly for the ions' polarisation beyond it. The motion and its forces are only those within the cell. By the forces that set off that motion, the phonons' mean energy is 105 meV, and so the Huang–Rhys factor is 11. That makes the band 0.83 eV wide at half its height in the cold, and 0.85 eV at 300 K. The two states' parabolas cross 0.93 eV up, which is the classical barrier to capture without light. Any error in HSE06's gap passes into these energies. Stiff modes rule the phonons' mean energy, so the Huang–Rhys factor is a lower bound. In our one test, HSE06 put the emission of C in GaN 0.6 eV too low."]}, "run_times": {"this_property": ["Our DFT code, r²SCAN single point, 2 runs (5 atoms): 6 s (128 k-points) and 8 s (9×9×9 k-mesh) on 4 vCPUs (AMD EPYC).", "Our DFT code, HSE06 single point with band energies (5 atoms, 128 k-points, bands at 2 k-points): 14 s on 16 vCPUs (AMD EPYC).", "Our DFT code, r²SCAN single point with band energies (5 atoms, 250 k-points, bands at 4 k-points): 6 s on 4 vCPUs (AMD EPYC).", "Our DFT code, r²SCAN DFPT Γ-point phonons, permittivity and Born charges with their ground state (5 atoms, 128 k-points, 128-point k-mesh for the density and further k-points of its own for the field's response): 19 s on 4 vCPUs (AMD EPYC).", "pydefect, finite-size charge corrections, 39 runs: 2 to 3 s each on 4 vCPUs, summing to 97 s.", "Its runs, timed or not, include those on the perfect crystal, and the semilocal search for the defect's structures."]}}